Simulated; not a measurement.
{"formula": "KLiCeS3", "space_group": "P2_1/m", "property": "spin–orbit splittings at the band edges", "method": {"name": "r²SCAN with spin–orbit coupling", "program": "dft", "known_error": "In our tests on 11 semiconductors with no atom heavier than tellurium, r²SCAN's split-off energies were typically 5% under the measured ones (in Carrier and Wei, arXiv:cond-mat/0403409), while its gaps are usually too narrow, and its spin splittings have had only one test against measurement (Sakano et al., arXiv:1205.3005)."}, "notes": ["The bands, and so the gap, were made self-consistent with spin–orbit coupling, with no atom moved.", "The crystal has an inversion, which with time reversal keeps every level twofold, so no band's spins are split.", "Coordinates of k are in the reciprocal axes of the conventional cell.", "The remaining notes are on the crystal's structure and ground state.", "r²SCAN leaves the 4f electron of trivalent Ce at the Fermi level, which can make an insulator a metal. A partly filled 4f shell has several states in r²SCAN, and a calculation can end in one that is up to 0.1 eV per atom above the lowest.", "The gap in r²SCAN+rVV10 is typically 20 to 30% too narrow, by our tests."], "caution": "The crystal's structure or ground state is in some doubt; see the notes after the results.", "structure": {"cell": {"a": 8.592, "b": 4.12, "c": 8.917, "beta": 104.28}, "sites": [["K", "2e", 0.2003, 0.25, 0.2479], ["Li", "2e", 0.08, 0.25, 0.591], ["Ce", "2e", 0.6788, 0.25, 0.1609], ["S", "2e", 0.1246, 0.25, 0.868], ["S", "2e", 0.5398, 0.25, 0.8433], ["S", "2e", 0.7985, 0.25, 0.4626]], "relaxed_in": "r²SCAN+rVV10", "starting_structure": "a calculated one from the Alexandria database"}, "values": {"r²SCAN_gap_without_the_coupling_eV": 1.31, "r²SCAN_gap_with_the_coupling_eV": 1.22, "valence_top_at": "near k = (0.44, 0.1, 0.23)", "conduction_bottom_at": "near k = (0.25, 0.46, −0.25)", "valence_spin_splitting_meV": 0, "valence_spin_splitting_coefficient_α_eV_Å": 0, "conduction_spin_splitting_meV": 0, "conduction_spin_splitting_coefficient_α_eV_Å": 0}, "ground_state": {"method": "r²SCAN+rVV10", "program": "dft", "energy_above_hull_meV_per_atom": 40, "magnetic_order": "none"}, "notes_on_the_results": {"notes": ["Without the coupling, neither edge is a threefold level that lies clear of the other bands, so no split-off energy is given.", "The remaining notes are on the crystal's structure and ground state.", "Its Ce comes out tetravalent, with no moment, which is doubtful in a compound without N, O, F or Cl: in our tests Ce was trivalent in all 30 such compounds that had a gap and a measured structure, though most of their formulas ask for that. So the real crystal, if it exists, may have moments on Ce, and then a narrower gap or none, whatever the method's usual error."]}, "run_times": {"this_property": ["r²SCAN single point, 2 runs (12 atoms): 5 s (36 k-points) and 16 s (144 k-points) on 4 vCPUs (AMD EPYC).", "r²SCAN single point with band energies (12 atoms, 36 k-points, bands at 73 k-points): 5 s on 16 vCPUs (AMD EPYC).", "r²SCAN single point with band energies, 3 runs (12 atoms, 36 k-points): from 14 s to 16 s (both of those: bands at 15 k-points) on 4 vCPUs (Intel Xeon), summing to 46 s.", "r²SCAN+SOC single point with band energies (12 atoms, 36 k-points, with a search for the band edges over many further k-points): 8 s on 16 vCPUs (AMD EPYC).", "Together these used 7.9 vCPU-minutes."]}}